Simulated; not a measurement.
{"material": "amorphous Al₇₄Si₂₆ oxynitride with 11% N", "nominal_atomic_percent": {"Al": 29.08, "N": 6.68, "O": 54.03, "Si": 10.22}, "how_its_cells_were_made": "The learned potential PET-MAD-S 1.6 cooled 6 melts of about 98 atoms (starting temperature 3700 to 4000 K) at 81 to 88 K/ps, with its pressure corrected to DFT's, to 45% of their starting temperature, and then to 300 K in a few ps. VASP, in r²SCAN+rVV10 without spin, then relaxed each glass's atoms and volume at 0 K. Springs kept the hot anions from pairing. So fast a quench leaves more disorder than a real glass has, and the composition may really crystallise or unmix.", "cell": "Number 4 of 6. One cell's values scatter about the glass's.", "atoms_in_the_cell": {"Al": 28, "N": 6, "O": 53, "Si": 10}, "structure": {"method": "A learned potential's quench, last relaxed in r²SCAN+rVV10 by our DFT code.", "cubic_cell_side_angstrom": 10.316, "positions_angstrom": {"Al": [[1.03, 2.34, 9.37], [10.3, 9.98, 7.67], [6.53, 2.43, 0.32], [9.57, 4.22, 6.95], [3.99, 4.25, 5.23], [7.52, 0.6, 3.09], [5.72, 3.31, 2.9], [1.31, 5.21, 0.2], [4.17, 4.56, 0.52], [8.03, 4.87, 1.95], [8.0, 8.53, 4.48], [1.99, 6.09, 2.61], [4.62, 9.29, 7.82], [4.1, 8.26, 1.92], [1.68, 6.14, 5.86], [2.74, 2.54, 3.43], [6.04, 6.28, 3.85], [8.44, 3.09, 9.44], [9.69, 7.18, 0.66], [6.07, 1.98, 5.53], [5.9, 10.25, 0.19], [6.02, 4.18, 7.61], [2.55, 8.72, 4.26], [4.27, 6.84, 6.4], [1.41, 2.27, 6.3], [3.81, 1.76, 8.78], [9.91, 2.89, 1.7], [0.33, 4.02, 4.05]], "N": [[7.31, 6.95, 4.99], [3.09, 5.2, 6.6], [8.19, 3.34, 0.92], [2.71, 5.33, 9.33], [8.16, 6.61, 1.43], [2.07, 2.8, 7.93]], "O": [[8.37, 7.09, 7.58], [5.11, 5.81, 10.06], [9.16, 0.84, 3.88], [5.88, 5.99, 7.15], [7.01, 1.62, 6.92], [6.63, 2.1, 3.83], [5.28, 3.39, 1.19], [0.64, 3.58, 0.3], [0.1, 3.4, 5.68], [6.16, 9.84, 8.5], [9.78, 8.88, 0.35], [9.57, 8.89, 5.1], [4.2, 9.24, 3.77], [6.76, 9.87, 4.61], [1.74, 9.94, 1.03], [5.68, 7.43, 2.48], [2.63, 2.78, 5.18], [5.45, 3.57, 6.0], [7.83, 1.37, 9.41], [6.61, 4.82, 3.05], [0.48, 0.58, 9.16], [4.28, 9.85, 0.97], [0.49, 8.32, 7.79], [1.35, 5.49, 4.21], [8.61, 9.97, 7.56], [0.69, 6.3, 1.46], [7.87, 8.97, 2.71], [9.38, 4.27, 2.94], [6.89, 3.71, 9.01], [0.22, 5.83, 6.89], [1.08, 2.87, 2.97], [4.04, 7.58, 8.18], [9.99, 1.21, 1.17], [4.15, 3.64, 3.57], [1.39, 9.99, 4.07], [6.72, 0.92, 1.5], [3.37, 7.56, 0.46], [2.79, 4.91, 1.58], [2.69, 1.76, 10.25], [4.99, 8.62, 6.18], [4.73, 0.86, 5.49], [2.54, 7.65, 5.67], [4.41, 3.54, 8.4], [3.35, 1.31, 2.46], [7.93, 4.72, 6.65], [3.5, 0.24, 8.01], [2.7, 7.62, 2.9], [10.16, 6.3, 9.44], [6.56, 8.66, 0.4], [0.48, 0.7, 6.21], [5.25, 1.46, 9.8], [4.58, 5.99, 4.77], [9.77, 3.2, 8.35]], "Si": [[3.86, 6.69, 9.55], [3.02, 0.61, 1.08], [7.4, 6.29, 6.53], [10.26, 10.29, 4.7], [0.26, 10.25, 0.42], [2.95, 4.27, 8.01], [7.13, 7.89, 1.66], [9.95, 7.0, 7.97], [7.39, 0.55, 8.06], [5.17, 9.74, 4.97]]}}, "density": {"method": "The volume that VASP's r²SCAN+rVV10 gave after the learned potential's quench.", "known_error": "It was 4% from the measured density (root mean square) in 45 oxide glasses and dense films.", "g_per_cm3": 2.98}, "thermal_conductivity": {"method": "Calculated by the harmonic theory of Allen and Feldman, in r²SCAN+rVV10 without spin, by our plane-wave PAW DFT code. That relaxed the cell's atoms again at its volume, to 0.003 eV/Å, and found its force constants by perturbation theory, at 500 eV and Γ. They were interpolated to 4×4×4 wavevectors, with the long-ranged forces of the Born charges. A mode's diffusivity sums its couplings to the others by the heat flux, and we gave that sum's delta function a Gaussian's standard deviation of 1.6 meV, which is four spacings of the lower half of the modes. The modes have Bose–Einstein statistics, and the structure is frozen at every temperature. Anharmonicity, the long free paths of sound waves, any electrons' heat and a film's interfaces are left out.", "known_error": "It usually reads low, and it failed its check on films. For about 55 bulk oxide glasses at room temperature, it gave a median 0.8 of the measured value, and 0.65 to 1.1 for eight in ten. About a quarter of those were measured as diffusivities, which we multiplied by our own heat capacities. For 19 oxide and nitride films the median was 0.8 too, but that range was 0.5 to 1.6, and it predicted the changes between one laboratory's films no better than assuming none. In–Zn and In–Ga–Zn oxides read 0.45 to 0.75, and no oxide of Hf or Zr could be checked. Other temperatures are nearly unchecked, and the cold values can be much lower still, as Si₃N₄'s was at 100 K.", "at_300_k_w_per_m_k": 1.3, "along_x_y_and_z_at_300_k_w_per_m_k": [1.19, 1.28, 1.43], "by_temperature_w_per_m_k": {"100 K": 0.521, "150 K": 0.81, "200 K": 1.03, "250 K": 1.18, "300 K": 1.3, "400 K": 1.46, "500 K": 1.55, "600 K": 1.6}}, "dielectric_response": {"method": "Perturbation theory in r²SCAN+rVV10 by our DFT code, on a shifted 2×2×2 mesh, with the ions' part from the harmonic modes at Γ. One soft mode can dominate that part in a cell.", "known_error": "These weren't themselves checked against measurements. In 356 oxide cells both constants were a median 2% above those of a method in VASP, whose static constant erred by about 25% against measured oxides. That one was 1.6 to 1.8 times too high for five of nine films with much La or Zr, and only 0.4 to 0.6 of the four highest measured constants, those of Nb₂O₅, SrTa₂O₆, LaLuO₃ and a bismuth borate.", "electronic_dielectric_constant": 2.81, "static_dielectric_constant": 7.76, "mean_born_charges_e": {"Al": 2.76, "N": -2.13, "O": -1.8, "Si": 3.1}}, "run_times": ["r²SCAN+rVV10 relaxation, perturbation theory with a field and Allen–Feldman sums in our DFT code (97 atoms): 332 s on 16 vCPUs (AMD EPYC)."]}